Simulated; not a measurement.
{"formula": "ScPt2Ga", "space_group": "I4/mmm", "property": "relaxed structure and formation energy", "method": {"name": "r²SCAN", "program": "our DFT code", "known_error": "On alloys and other crystals with few anions or none in our tests, it missed measured formation enthalpies by 0.05 eV per atom and volumes by 1.5% on average. Its competing phases and elements may have used any of our builds. Put on one zero, their energies agreed within 0.13 meV per atom in nine of ten, but about one magnetic run in fifty ended in another state."}, "notes": ["A learned potential took the relaxation's first steps, and DFT finished it. No distortion of lower symmetry was looked for, except any that an order of spins or orbitals brings, so the crystal may be unstable against one.", "The values with spin–orbit coupling rest on a further run, with no atom moved. All the others leave it out. In our tests on six compounds, our DFT code and VASP differed by 0.01 eV per atom on average in the coupling's effect on the formation energy.", "The hull is built from a list of measured and predicted phases of these elements, in the same method. Most of those were relaxed by a learned potential and then loosely by DFT, which in a few left the potential's cell as it was.", "In our tests the cohesive energies of 22 transition metals missed by 0.4 eV per atom on average, and a compound carries its elements' errors in proportion.", "The states at the Fermi level are averaged over about 0.1 eV.", "The formation energy is relative to hcp Sc (ferromagnetic in r²SCAN, unlike the real metal; the moments lower that metal by about 40 meV per Sc atom), fcc Pt and α-Ga."], "values": {"formation_energy_eV_per_atom": -1.043, "energy_above_hull_meV_per_atom": 69, "cohesive_energy_eV_per_atom": 5.6, "band_gap_eV": 0.0, "states_at_fermi_level_per_eV_per_atom": 0.18, "unenhanced_sommerfeld_coefficient_mJ_per_K2_per_mol_of_atoms": 0.42, "density_g_per_cm3": 13.26, "volume_Å3_per_atom": 15.8, "magnetic_order": "none", "formation_energy_with_spin_orbit_eV_per_atom": -1.019, "band_gap_with_spin_orbit_eV": 0.0, "states_at_fermi_level_with_spin_orbit_per_eV_per_atom": 0.13, "dimensions_of_bonding": 3, "is_polar": false, "nearest_neighbours_Å": {"Pt–Ga": 2.79, "Sc–Pt": 2.79}, "neighbours": {"Sc": "8 Pt at 2.79 Å and 4 Ga at 2.87 Å [cuboctahedron]", "Pt": "4 Sc at 2.79 Å, 4 Ga at 2.79 Å and 4 Pt at 2.87 Å [cuboctahedron]", "Ga": "8 Pt at 2.79 Å and 4 Sc at 2.87 Å [cuboctahedron]"}, "lowest_mixture_of_other_formulas": [{"formula": "Sc4Pt7Ga6", "space_group": "Im-3m", "share_of_atoms": 0.708, "formation_energy_eV_per_atom": -1.093, "structure_is_from": "Alexandria"}, {"formula": "ScPt3", "space_group": "Pm-3m", "share_of_atoms": 0.167, "formation_energy_eV_per_atom": -1.119, "structure_is_from": "the Materials Project"}, {"formula": "ScPt2", "space_group": "I4_1/amd", "share_of_atoms": 0.125, "formation_energy_eV_per_atom": -1.218, "structure_is_from": "Alexandria"}], "energy_above_that_mixture_meV_per_atom": 69}, "structure": {"cell": {"a": 4.064, "c": 7.657}, "sites": [["Sc", "2a", 0, 0, 0], ["Pt", "4d", 0, 0.5, 0.25], ["Ga", "2b", 0, 0, 0.5]], "relaxed_in": "r²SCAN", "before_relaxation": {"source": "a calculated one from the Open Quantum Materials Database", "space_group": "I4/mmm", "cell": {"a": 4.091, "c": 7.726}, "sites": [["Sc", "2a", 0, 0, 0], ["Pt", "4d", 0, 0.5, 0.25], ["Ga", "2b", 0, 0, 0.5]]}}, "notes_on_the_results": {"notes": ["Another structure of this formula, one from OQMD in space group P6_3/mmc, lies 62 meV per atom below the crystal. That structure has a formation energy of −1.106 eV per atom and 17.0 Å³ per atom, and is listed with 8 atoms in its primitive cell. On its own mesh of k-points, that structure's gap is zero in r²SCAN.", "No lower state came from starting with parallel spins.", "Its electrons could fill whole bands, but these overlap the next by at least 0.77 eV."]}, "run_times": {"relaxation_and_ground_state": ["The learned potential PET-MAD, first guess at the structure, which DFT may not use (4 atoms): 11 s on 4 vCPUs (AMD EPYC).", "Our DFT code, r²SCAN single point, 4 runs (4 atoms): from 6 s (128 k-points, spin-polarised) to 10 s (576 k-points, spin-polarised, light settings) on 4 vCPUs (Intel Xeon), summing to 31 s.", "Our DFT code, r²SCAN relaxation (4 atoms, 600 k-points, 6 steps): 12 s on 4 vCPUs (Intel Xeon).", "Our DFT code, r²SCAN relaxation (4 atoms, 3,456 k-points, 5 steps): 8 s on 16 vCPUs (Intel Xeon).", "Our DFT code, r²SCAN single point with band energies (4 atoms, 800 k-points, bands at 301 k-points): 22 s on 4 vCPUs (Intel Xeon).", "Our DFT code, r²SCAN single point with density of states (4 atoms, 14×14×14 k-mesh): 24 s on 4 vCPUs (Intel Xeon).", "Our DFT code, r²SCAN+SOC single point with density of states (4 atoms, 14×14×14 k-mesh): 22 s on 16 vCPUs (Intel Xeon).", "Together these used 15 vCPU-minutes."]}}